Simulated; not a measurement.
{"title": "Diffusion of Cr through ScAl, by Sc vacancies", "series": ["Cr in intermetallic compounds, on a host atom's site", "Guests in ScAl, on the Sc site"], "method": "Plane-wave PAW DFT in our DFT code, in a neutral periodic cell of the ideal crystal, of fixed size, at 0 K, with no zero-point energy or spin–orbit coupling. The learned potential PET-OMat-S 1.0 proposed starting structures, and gives none of the values. r²SCAN relaxed them with quicker settings: a 2×2×2 k-mesh, a smearing of 0.2 eV, coarser grids, larger cores for a host's late metals, and plane waves that fade out around 390 eV. r²SCAN's energies are single points at those structures, on a 5×5×5 mesh (interpolated from a coarser one) with that cutoff at 510 eV and a search for lower electronic and magnetic states, and are extrapolated from a smearing of 0.1 eV to none. PBEsol, RPBE and optB86b-vdW gave single points on the coarse mesh, with spin only where r²SCAN has moments and with those structures stretched to each one's own lattice, and take r²SCAN's correction for the mesh.", "search": "The potential found 7 forms and tried 34 paths between them. r²SCAN then made 8 relaxations, screened the saddles that could matter by single points, and made 2 climbing-image elastic bands, from bent starts. No saddle's vibrations were calculated. The search allows one vacancy, within 6.1 Å of the guest, and at most one host atom on a wrong site, so it leaves out clusters of vacancies. This is diffusion through the perfect lattice, while in a real film grain boundaries are often much faster.", "definitions": "The migration barrier is the highest saddle of the lowest path found on which the guest can travel without end, over the defect's lowest form. The pair has to travel as a whole, so the vacancy must also get round the guest, or leave it and come back. A binding energy is positive where the two attract. The activation energies are the highest saddle over the lone guest on its site, with and without the cost of making the vacancy, and hold at low temperature while few guests are paired. But where a vacancy costs less than the binding energy, most guests on these sites are paired in equilibrium, so the one with equilibrium vacancies counts from the pair, and equals the migration barrier. Clusters aren't allowed for. A guest that prefers another sort of site has to pay that difference too. A removed host atom goes to a reservoir at either of two limits. Each is where the host meets that pure element (hexagonal close-packed Sc; face-centred cubic Al) or, if that comes first, where the other element's vacancies cost nothing. Each method has its own limits, which are named as in r²SCAN. These are outer bounds, which ignore antisites, the host's other compounds and any that the guest would form. A relaxation volume is by how much the defect would swell a free crystal, and directions are on the conventional cell's three axes.", "known_errors": "Against measurements, the main method's activation energies with equilibrium vacancies, taken at a pure element's chemical potential or midway between the two and not at these records' narrower limits, were 51% off on average (2.25 eV, and at worst 101% too high, for Mo in MoSi₂) for 10 cases in TiC, ZrC, NbC, NiAl, MoSi₂, TiSi₂, CoSi₂ and TiN, and 9 were too high. That misses our mark for the values. The other functionals erred alike. The cell's size and the search's limits explain a part. The rest, which wasn't tested, is probably that real samples are off stoichiometry, and diffuse by clusters of defects or along boundaries. So diffusion in a real film may be many decades faster. The barrier wasn't checked apart from the other terms. In tests, a final mesh 1.6 times as dense moved 9 barriers by 0.01 eV on average (0.4% of their size, and 0.03 eV at most), and 21 vacancies' formation energies by 0.03 eV on average (1.4% of their size, and 0.13 eV at most). Cells of twice the size moved 14 barriers by 0.09 eV on average (3.0% of their size, and 0.39 eV at most), and 12 vacancies' formation energies by 0.07 eV on average (2.3% of their size, and 0.29 eV at most). VASP in our DFT code's place moved 7 barriers by 0.01 eV on average (0.3% of their size, and 0.02 eV at most), and 4 vacancies' formation energies by 0.01 eV on average (0.3% of their size, and 0.02 eV at most). The search can miss a lower path or form. Of 53 routes that a test searched again, twice as hard and with other potentials, 4 ended with a saddle or a resting form over 0.1 eV lower, and 2 with one that much higher, by up to 23% of the barrier. Binding energies are less sure in proportion. The denser mesh moved 7 of them by 0.03 eV on average (9% of their size, and 0.06 eV at most), and the larger cells moved 10 by 0.04 eV (10%, and 0.14 eV at most).", "doubts": ["Some of these results are doubtful; see the notes after them."], "host": {"name": "ScAl", "structure": "CsCl type", "space_group": "Pm-3m (221)", "r²SCAN lattice constants, Å": [3.371, 3.371, 3.371], "r²SCAN bulk modulus, GPa": 81, "supercell": "108 sites, at least 14.3 Å from their images", "formation energy, eV per atom": {"r²SCAN": -0.49, "PBEsol": -0.47, "RPBE": -0.43, "optB86b-vdW": -0.48}, "r²SCAN mean Bader charges, e": {"Sc": 1.28, "Al": -1.28}, "r²SCAN chemical potentials, in eV from the pure elements'": {"Sc-rich": {"Sc": 0.0, "Al": -0.98}, "Al-rich": {"Sc": -0.98, "Al": 0.0}}}, "values": {"migration barrier, eV": {"r²SCAN": 1.64, "PBEsol": 1.64, "RPBE": 1.4, "optB86b-vdW": 1.54}, "vacancy's formation energy, eV": {"against pure Sc": {"r²SCAN": 1.25, "PBEsol": 1.28, "RPBE": 1.04, "optB86b-vdW": 1.15}, "Sc-rich": {"r²SCAN": 1.25, "PBEsol": 1.28, "RPBE": 1.04, "optB86b-vdW": 1.15}, "Al-rich": {"r²SCAN": 0.26, "PBEsol": 0.35, "RPBE": 0.17, "optB86b-vdW": 0.2}}, "activation energy with equilibrium vacancies, eV": {"Sc-rich": {"r²SCAN": 2.81, "PBEsol": 2.82, "RPBE": 2.35, "optB86b-vdW": 2.59}, "Al-rich": {"r²SCAN": 1.83, "PBEsol": 1.89, "RPBE": 1.49, "optB86b-vdW": 1.64}}, "binding energy of the lowest pair, eV": {"r²SCAN": 0.08, "PBEsol": 0.1, "RPBE": 0.09, "optB86b-vdW": 0.09}, "activation energy at a fixed concentration of vacancies, eV": {"r²SCAN": 1.56, "PBEsol": 1.54, "RPBE": 1.31, "optB86b-vdW": 1.45}, "r²SCAN binding energy of a pair 5.84 Å apart, partly with the quicker settings, eV": -0.2, "the path's highest hop that moves the guest": {"in which": "the guest moves 3.37 Å", "its top over the lowest pair, eV": {"r²SCAN": 1.49, "PBEsol": 1.56, "RPBE": 1.32, "optB86b-vdW": 1.41}}, "directions": "That barrier is for travel in all three dimensions.", "agreement": "r²SCAN, PBEsol, RPBE and optB86b-vdW put the migration barrier from 1.40 to 1.64 eV, a spread of 15% of r²SCAN's value."}, "rates": {"about": "Each is log₁₀ of a rate in s⁻¹, as ν exp(−E/kT) with that functional's energy. ν is 3.6 THz, the frequency in a sine-shaped well of the limiting hop's r²SCAN height, length and mass. That leaves out the entropy and the number of equivalent hops, which can add two or more decades, and an error of 0.1 eV is 0.75 decades at 400 °C.", "one pair's passages over the highest saddle": {"100 °C": {"r²SCAN": -9.6, "PBEsol": -9.6, "RPBE": -6.4, "optB86b-vdW": -8.3}, "400 °C": {"r²SCAN": 0.3, "PBEsol": 0.3, "RPBE": 2.1, "optB86b-vdW": 1.0}, "800 °C": {"r²SCAN": 4.9, "PBEsol": 4.9, "RPBE": 6.0, "optB86b-vdW": 5.3}}}, "the lowest form, in r²SCAN": {"form": "The guest is on a site of Sc, 0.0 Å from its centre. Empty site: Sc (3.4 Å from the guest).", "guest's nearest atoms' distances, Å": {"Al": [2.73, 2.73, 2.73, 2.73, 2.74, 2.74, 2.74, 2.75], "Sc": [3.31, 3.32, 3.32, 3.32, 3.45]}, "guest's Bader charge, e": -0.17, "guest's Bader volume, Å³": 17.1, "guest's moment, μB": 3.51, "relaxation volume, Å³": -17.4, "atoms around the guest (x y z from it, Å)": "Al -1.56 1.56 -1.60; Al -1.56 -1.56 -1.60; Al 1.56 -1.56 -1.60; Al 1.56 1.56 -1.60; Al -1.44 -1.44 1.84; Al -1.44 1.44 1.84; Al 1.44 1.44 1.84; Al 1.44 -1.44 1.84; Sc -3.31 0.00 0.09; Sc 0.00 3.31 0.09; Sc 0.00 -3.31 0.09; Sc 3.32 0.00 0.09; Sc 0.00 0.00 -3.45"}, "the highest saddle, in r²SCAN": {"on a hop in which": "an atom of Sc moves 3.6 Å", "that atom's nearest atoms' distances, Å": {"Al": [2.72, 2.72, 2.72, 2.72]}, "guest's nearest atoms' distances, Å": {"Al": [2.72, 2.72, 2.76, 2.76, 2.76, 2.76, 2.84, 2.84], "Sc": [3.1, 3.33, 3.44, 3.49, 3.49]}, "guest's Bader charge, e": -0.09, "guest's Bader volume, Å³": 17.2, "guest's moment, μB": 3.49, "relaxation volume, Å³": -8.5, "atoms around the guest (x y z from it, Å)": "Al 1.44 1.41 1.83; Al 1.44 -1.42 1.83; Al -1.40 1.77 -1.58; Al -1.43 1.90 1.41; Al -1.40 -1.78 -1.58; Al -1.43 -1.90 1.41; Al 1.80 1.51 -1.60; Al 1.80 -1.51 -1.60; Sc -3.10 0.00 -0.07; Sc 0.11 0.00 -3.33; Sc 3.43 0.00 0.21; Sc 0.36 3.47 -0.03; Sc 0.36 -3.47 -0.03"}, "path": {"about": "Energies here are r²SCAN's with the quicker settings, over form A, which is the lowest with the final ones. These hops can be repeated without end, and each round advances the guest by 1.95 Å along [1 1 -1] on average.", "forms": {"A": {"energy, eV": 0.0, "form": "The guest is on a site of Sc, 0.0 Å from its centre. Empty site: Sc (3.4 Å from the guest)."}, "B": {"energy, eV": 0.36, "form": "The guest is on a site of Sc, 0.23 Å from its centre. Empty site: Sc (4.5 Å from the guest)."}}, "hops": [{"from": "A", "to": "B", "in which": "an atom of Sc moves 3.6 Å", "top, eV": 1.59}, {"from": "B", "to": "A", "in which": "an atom of Sc moves 3.6 Å", "top, eV": 1.59}, {"from": "A", "to": "A", "in which": "the guest moves 3.37 Å", "top, eV": 1.49}]}, "notes_on_the_results": {"doubts": ["With the highest saddle the whole cell distorts (its far half by 0.17 Å), so that energy may depend much on the cell's size.", "A host atom's hop limits the path, and atoms can take wrong sites well under its top. Cycles with two host atoms on wrong sites weren't tried, so the barrier is an upper bound."]}, "run_times": ["r²SCAN relaxation of the perfect supercell, in our DFT code (108 atoms): 83 s on 16 vCPUs (AMD EPYC).", "r²SCAN single points at the full cutoff, on the fine mesh with a search for lower electronic states, and on the coarse mesh, in our DFT code, 6 runs (107 to 108 atoms): 33 to 41 s each on one H100.", "single points in PBEsol, RPBE, optB86b-vdW, in our DFT code, 4 runs (107 to 108 atoms): 12 to 82 s each on one H100.", "relaxations of a reference crystal or molecule in each functional, in our DFT code, 8 runs (1 to 2 atoms): 6 to 24 s each on 8 vCPUs (AMD EPYC, AMD EPYC 9755, Intel Xeon).", "a search for forms and paths with the learned potential PET-OMat-S 1.0, which only proposes structures (107 atoms): 246 s on 8 vCPUs (Intel Xeon).", "a stretch of the search for the lowest path, which is many r²SCAN relaxations and elastic bands, in our DFT code (107 atoms): 131 s on one H100.", "a search for single sites' forms with the learned potential PET-OMat-S 1.0, which only proposes structures, 2 runs (107 to 108 atoms): 46 to 115 s each on 4 vCPUs (AMD EPYC, Intel Xeon).", "r²SCAN relaxations of one site, in our DFT code, 2 runs (107 to 108 atoms): 159 to 272 s each on 8 vCPUs (AMD EPYC, AMD EPYC 9755)."]}